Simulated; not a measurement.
{"formula": "SrSeO4", "space_group": "I4_1/amd", "property": "spin–orbit splittings at the band edges", "method": {"name": "r²SCAN with spin–orbit coupling", "program": "dft", "known_error": "In our tests on 11 semiconductors with no atom heavier than tellurium, r²SCAN's split-off energies were typically 5% under the measured ones (in Carrier and Wei, arXiv:cond-mat/0403409), while its gaps are usually too narrow, and its spin splittings have had only one test against measurement (Sakano et al., arXiv:1205.3005)."}, "notes": ["The bands, and so the gap, were made self-consistent with spin–orbit coupling, with no atom moved.", "The crystal has an inversion, which with time reversal keeps every level twofold, so no band's spins are split.", "The remaining notes are on the crystal's structure and ground state.", "The gap in r²SCAN is typically 20 to 30% too narrow, by our tests."], "values": {"r²SCAN_gap_without_the_coupling_eV": 4.56, "r²SCAN_gap_with_the_coupling_eV": 4.56, "valence_top_at": "Γ", "conduction_bottom_at": "Γ", "valence_spin_splitting_meV": 0, "valence_spin_splitting_coefficient_α_eV_Å": 0, "conduction_spin_splitting_meV": 0, "conduction_spin_splitting_coefficient_α_eV_Å": 0}, "structure": {"origin_choice": 2, "cell": {"a": 7.501, "c": 6.613}, "sites": [["Sr", "4a", 0, 0.75, 0.125], ["Se", "4b", 0, 0.25, 0.375], ["O", "16h", 0, 0.0768, 0.2224]], "relaxed_in": "r²SCAN", "starting_structure": "a calculated one from the Open Quantum Materials Database"}, "ground_state": {"method": "r²SCAN", "program": "dft", "energy_above_hull_meV_per_atom": 27, "magnetic_order": "none"}, "notes_on_the_results": {"notes": ["Without the coupling, neither edge is a threefold level that lies clear of the other bands, so no split-off energy is given.", "The remaining notes are on the crystal's structure and ground state.", "The crystal lies 27 meV per atom above another structure of this formula, a measured one (COD 9014342) in space group P2_1/c."]}, "run_times": {"this_property": ["r²SCAN+SOC single point with band energies (12 atoms, 45 k-points, with a search for the band edges over many further k-points): 10 s on 16 vCPUs (Intel Xeon)."]}}